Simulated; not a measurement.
{"formula": "Ga2O3", "space_group": "R-3c", "property": "a dopant's or impurity's charge states, levels and formation energy", "of": {"defect": "Ni on Ga's site"}, "series": ["Guests on Ga's site in Ga2O3 (R-3c)", "Ni on Ga's site in different crystals"], "results": {"r²SCAN": {"method": {"name": "r²SCAN supercell at one k-point, searched from several starting structures in PBEsol, corrected for its size, and set against HSE06's band edges, with the energies of the states that are stable or nearly so from a larger supercell of 190 atoms", "program": "VASP 6.6.1 for the supercells and the alignment of the band edges, and our DFT code for the host's permittivities, gap in HSE06 and competing phases, with our own scripts for the search, the relaxations and the size correction", "known_error": "As it's run here, against 45 measured levels of 3d metals on a site (19 in Si or Ge), this method was 0.21 eV off on average, or 17% of the gap (101% at worst), and mostly too high, where guessing mid-gap is 24% off. Any that it didn't find in the gap (8) count as at its edge. That missed our pass mark, since it often mistook the change from one guest to another. As it's run here, 30 levels of 3d metals were 0.19 eV from measured ones on average, or 22% of their mean depth, and mostly too high. Any that it didn't find in the gap (1) count as at its edge. The tests of the method as it's run here weren't blind: the calculation, and our rules for which values count, were refined after results on those cases had been seen, though nothing was fitted to them. With earlier builds and no larger supercell, a blind test passed our mark on 28 levels of Ti to Cu, nearly all in tetrahedral semiconductors, whose depths were 0.18 eV from measured ones on average (21% of the mean depth), though both in gaps of over 3.5 eV were 0.8 eV too high. Formation energies were checked only for 8 interstitial 3d metals in Si, and were 0.43 eV (16%) from measured ones on average, and mostly too low.", "formation_energies": "They are VASP's, all lowered by 0.06 eV, which is our DFT code's difference from it on single points at a charge of −1, each with its own elements. That is because VASP's PAW files here are lighter."}, "values": {"host_band_gap_in_HSE06_eV": 4.64, "stable_charges": [1, 0, -1], "further_charges_may_be_stable": true, "transition_levels": [{"charges": "+1/0", "above_valence_band_eV": 1.97, "below_conduction_band_eV": 2.67}, {"charges": "0/-1", "above_valence_band_eV": 2.32, "below_conduction_band_eV": 2.32}], "formation_energy_with_fermi_level_at_valence_band_top_eV": {"+2": -0.24, "+1": -0.85, "0": 1.12, "-1": 3.44}, "formation_energy_with_fermi_level_in_mid_gap_eV": 1.12, "growth_for_these_energies": {"favours_the_defect": "most", "chemical_potentials_from_elements_at_0_K_eV": {"Ni": -1.69, "Ga": -3.53}, "in_equilibrium_with": ["O₂ gas at 1000 K and 1 bar", "solid NiGa₂O₄ from OQMD"]}, "unpaired_electrons": {"+1": 0, "0": 1, "-1": 2}, "capture_of_a_carrier": {"charge_before": 0, "captures": "electron", "zero_phonon_line_eV": 2.32, "relaxation_energy_eV": 1.04, "mean_phonon_energy_meV": 71, "huang_rhys_factor": 14.8, "classical_barrier_to_nonradiative_capture_eV": 0.39, "emission_peak_if_radiative_eV": 1.28, "emission_width_at_300_K_eV": 0.68}}, "bader_charges": {"method": "Bader's partition of r²SCAN's density in our DFT code, on VASP's structures and spins, in units of e. They are usually much smaller than formal charges.", "by_the_cell's_charge": {"+1": {"guest": 1.57, "atom_that_it_replaces": 2.01, "nearest_neighbours": [{"element": "O", "count": 6, "mean_charge": -1.18, "in_the_perfect_crystal": -1.34}]}, "0": {"guest": 1.46, "atom_that_it_replaces": 2.01, "nearest_neighbours": [{"element": "O", "count": 6, "mean_charge": -1.26, "in_the_perfect_crystal": -1.34}]}, "−1": {"guest": 1.3, "atom_that_it_replaces": 2.01, "nearest_neighbours": [{"element": "O", "count": 6, "mean_charge": -1.33, "in_the_perfect_crystal": -1.34}]}}}, "second_code": {"method": "Our DFT code repeated the stable states in r²SCAN as single points on VASP's structures and spins, with its own PAW files and its own energies of the elements. It then searched each for a lower electronic state, with the spin free and the atoms held. The structures, the band edges, any change in a larger supercell and any hydrogen-like estimate are taken from the first calculation, so those aren't checked.", "levels_above_valence_band": {"(+1/0)": {"VASP_eV": 1.97, "dft_eV": 1.99, "difference_as_percent_of_the_gap": 0.4}, "(0/−1)": {"VASP_eV": 2.32, "dft_eV": 2.31, "difference_as_percent_of_the_gap": -0.1}}, "formation_energy_from_the_elements_in_mid_gap": {"VASP_eV": 3.02, "dft_eV": 2.96}, "search_by_charge": {"+1": "It found no state more than 0.05 eV lower.", "0": "It found no state more than 0.05 eV lower.", "−1": "It found no state more than 0.05 eV lower."}}, "g0w0": {"method": "Our DFT code ran G₀W₀ from r²SCAN, without spin–orbit coupling, on the host's own cell, with a k-mesh of 3×3×3, and on the defect's closed shells, with the supercell's 80 sites and one k-point. A closed shell's quasiparticle gives the level with the atoms held, and our own code corrects that for the cell's size, taking its charge as a point. VASP's energy of the relaxation that follows is added where an electron leaves, and subtracted where one arrives. A level that takes several electrons at once is the mean of its steps. These levels weren't converged in the cell's size or checked against measurements, and a d or f level can depend strongly on the functional from which G₀W₀ starts.", "host's_gap_eV": 5.32, "levels": {"(+1/0)": {"r²SCAN's_level_as_percent_of_HSE06's_gap": 43, "G₀W₀'s_level_above_its_valence_band_eV": 2.15, "as_percent_of_its_gap": 40, "steps": [{"from_charge": 1, "to_charge": 0, "G₀W₀'s_level_with_the_atoms_held_eV": 3.06, "r²SCAN's_relaxation_energy_eV": 0.95, "change_in_a_larger_supercell_eV": 0.03}]}}}}, "HSE06": {"method": {"name": "HSE06 supercell at one k-point, with the atoms relaxed from where r²SCAN left them after a search in PBEsol, and also from where the other hybrid did, and corrected for its size, with r²SCAN's changes of energy in a larger supercell of 190 atoms", "program": "Our DFT code, after the semilocal runs in VASP 6.6.1, with our own scripts for the search, the relaxations and the size correction", "known_error": "As it's run here, against 45 measured levels of 3d metals on a site (19 in Si or Ge), this method was 0.18 eV off on average, or 16% of the gap (101% at worst), where guessing mid-gap is 24% off. Any that it didn't find in the gap (7) count as at its edge. That missed our pass mark, since it often mistook the change from one guest to another. As it's run here, 30 levels of 3d metals were 0.18 eV from measured ones on average, or 21% of their mean depth. Any that it didn't find in the gap (5) count as at its edge. The tests of the method as it's run here weren't blind: the calculation, and our rules for which values count, were refined after results on those cases had been seen, though nothing was fitted to them."}, "values": {"host_band_gap_eV": 4.64, "stable_charges": [2, 1, 0, -1], "further_charges_may_be_stable": true, "transition_levels": [{"charges": "+2/+1", "above_valence_band_eV": 0.14, "below_conduction_band_eV": 4.5}, {"charges": "+1/0", "above_valence_band_eV": 1.38, "below_conduction_band_eV": 3.26}, {"charges": "0/-1", "above_valence_band_eV": 1.76, "below_conduction_band_eV": 2.87}], "capture_of_a_carrier": {"charge_before": 0, "captures": "electron", "zero_phonon_line_eV": 2.87, "relaxation_energy_eV": 1.21, "mean_phonon_energy_meV": 74, "huang_rhys_factor": 16.3, "classical_barrier_to_nonradiative_capture_eV": 0.57, "emission_peak_if_radiative_eV": 1.66, "emission_width_at_300_K_eV": 0.75}}}, "DD-RSH-CAM": {"method": {"name": "DD-RSH-CAM supercell at one k-point, with the atoms relaxed from where r²SCAN left them after a search in PBEsol, and also from where the other hybrid did, and corrected for its size, with r²SCAN's changes of energy in a larger supercell of 190 atoms", "program": "Our DFT code, after the semilocal runs in VASP 6.6.1, with our own scripts for the search, the relaxations and the size correction", "known_error": "As it's run here, against 42 measured levels of 3d metals on a site (19 in Si or Ge), this method was 0.23 eV off on average, or 19% of the gap (89% at worst), where guessing mid-gap is 24% off. Any that it didn't find in the gap (7) count as at its edge. That missed our pass mark, since it often mistook the change from one guest to another. It gave no value for 3 more. As it's run here, 27 levels of 3d metals were 0.44 eV from measured ones on average, or 51% of their mean depth. We count that as a miss. Any that it didn't find in the gap (7) count as at its edge. It gave no value for 3 more, which may be the harder ones. The tests of the method as it's run here weren't blind: the calculation, and our rules for which values count, were refined after results on those cases had been seen, though nothing was fitted to them."}, "values": {"host_band_gap_eV": 5.89, "stable_charges": [3, 2, 0, -1], "further_charges_may_be_stable": true, "transition_levels": [{"charges": "+3/+2", "above_valence_band_eV": 0.97, "below_conduction_band_eV": 4.92}, {"charges": "+2/0", "above_valence_band_eV": 1.33, "below_conduction_band_eV": 4.56}, {"charges": "0/-1", "above_valence_band_eV": 2.26, "below_conduction_band_eV": 3.64}], "capture_of_a_carrier": {"charge_before": 0, "captures": "electron", "zero_phonon_line_eV": 3.64, "relaxation_energy_eV": 1.0, "mean_phonon_energy_meV": 78, "huang_rhys_factor": 13.0, "classical_barrier_to_nonradiative_capture_eV": 1.72, "emission_peak_if_radiative_eV": 2.63, "emission_width_at_300_K_eV": 0.69}}}}, "formation_energy_from_the_elements_in_mid_gap": {"about": "The guest comes from its element at 0 K, and any atom that it replaces returns to its own, so no compound limits their chemical potentials. The Fermi level is in the middle of HSE06's gap, and each method has its own lowest charge there. The elements have r²SCAN's structures and magnetic orders in each method, but for weak moments and moves worth under 0.05 eV, and any change that r²SCAN found in a larger supercell is added in each. Unless it's noted otherwise, the r²SCAN and rev-vdW-DF2 values are VASP's, shifted by our DFT code's difference from it on single points in r²SCAN. The HSE06 value comes from the same code and supercells as its levels, with no dispersion forces. The rev-vdW-DF2 value comes from single points in VASP on r²SCAN's structures and spins, at each charge within 0.5 eV of the lowest in r²SCAN. HSE06's and rev-vdW-DF2's formation energies haven't been checked against measurements. The charge in mid-gap is −1 in r²SCAN, −1 in HSE06, +1 in rev-vdW-DF2. HSE06's value rests on elemental Ni, and a hybrid is poorly suited to a magnetic metal.", "r²SCAN": {"program": "VASP, shifted towards our DFT code", "charge": -1, "energy_eV": 2.96}, "HSE06": {"program": "our DFT code", "charge": -1, "energy_eV": 2.14, "by_charge_with_fermi_level_at_valence_band_top_eV": {"+2": 1.18, "+1": 1.31, "0": 2.69, "−1": 4.46}}, "rev-vdW-DF2": {"program": "VASP, shifted towards our DFT code", "charge": 1, "energy_eV": 3.16}, "agreement": {"on_the_sign": "they agree", "spread_eV": 1.02, "spread_as_percent_of_the_mean_size": 37}}, "explaining_quantities": {"about": "These are for the first supercell, and the charges that came out stable, except those whose energy is only an estimate. Each functional relaxes from the last one's structure, and stops once it's predicted to gain under 8 meV more (16 in r²SCAN, after its first step), so distances may be a few hundredths of an Å off its own minimum, or still the last one's. One k-point can split bonds that should be equal, by as much as 6% for a soft centre in a narrow gap, and so a splitting of that size doesn't show a real distortion. A guest's move off its site may be false too. Orbitals are Kohn–Sham ones at the supercell's one k-point, which misses the band edges, and count from that functional's own valence-band top with no correction for the cell's charge, so they aren't transition levels. The nearest atoms needn't all be bonded.", "host_band_edges_on_r²SCAN's_structure_with_the_mean_potentials_aligned": {"r²SCAN": {"valence_band_top_eV": 0.0, "conduction_band_bottom_eV": 3.54}, "HSE06": {"valence_band_top_eV": -0.8, "conduction_band_bottom_eV": 3.83}}, "host_static_permittivity_in_r²SCAN_principal_values": [12.3, 12.3, 18.1], "r²SCAN": {"moments_and_shares": "within VASP's atomic spheres", "nearest_atoms_of_the_replaced_atom_Å": {"O": [1.93, 1.93, 1.93, 2.07, 2.07, 2.07]}, "by_charge": {"+1": {"nearest_atoms_Å": {"O": [1.91]}, "guest_off_its_site_Å": 0.17, "largest_move_of_a_host_atom_Å": 0.11, "the_cell's_moment_μB": 0, "highest_filled_orbital": {"eV": -0.11, "percent_on_the_guest": 4}, "lowest_empty_orbital": {"eV": 1.66, "percent_on_the_guest": 55}}, "0": {"nearest_atoms_Å": {"O": [1.95, 1.95, 2.02, 2.08]}, "guest_off_its_site_Å": 0.11, "largest_move_of_a_host_atom_Å": 0.08, "the_cell's_moment_μB": 1, "moment_on_the_guest_μB": 0.89, "highest_filled_orbital": {"eV": 1.05, "percent_on_the_guest": 45}, "lowest_empty_orbital": {"eV": 1.67, "percent_on_the_guest": 53}}, "-1": {"nearest_atoms_Å": {"O": [2.0, 2.0, 2.0, 2.1, 2.1, 2.1]}, "guest_off_its_site_Å": 0.03, "largest_move_of_a_host_atom_Å": 0.07, "the_cell's_moment_μB": 2, "moment_on_the_guest_μB": 1.66, "highest_filled_orbital": {"eV": 1.35, "percent_on_the_guest": 86}, "lowest_empty_orbital": {"eV": 4.74, "percent_on_the_guest": 31}}}}, "HSE06": {"moments_and_shares": "Hirshfeld's and Voronoi's, in our DFT code", "nearest_atoms_of_the_replaced_atom_Å": {"O": [1.93, 1.93, 1.93, 2.07, 2.07, 2.07]}, "by_charge": {"+3": {"is_settled": false, "nearest_atoms_Å": {"O": [1.83, 1.85, 1.85, 1.86, 1.91]}, "guest_off_its_site_Å": 0.3, "largest_move_of_a_host_atom_Å": 0.81, "the_cell's_moment_μB": 0, "highest_filled_orbital": {"eV": -0.13, "percent_on_the_guest": 1}, "lowest_empty_orbital": {"eV": 2.8, "percent_on_the_guest": 50}}, "+2": {"nearest_atoms_Å": {"O": [1.87, 1.88, 1.88]}, "guest_off_its_site_Å": 0.23, "largest_move_of_a_host_atom_Å": 0.29, "the_cell's_moment_μB": 1, "moment_on_the_guest_μB": 0.01, "highest_filled_orbital": {"eV": -0.16, "percent_on_the_guest": 0}, "lowest_empty_orbital": {"eV": 1.68, "percent_on_the_guest": 4}}, "+1": {"nearest_atoms_Å": {"O": [1.89, 1.89, 1.89]}, "guest_off_its_site_Å": 0.17, "largest_move_of_a_host_atom_Å": 0.12, "the_cell's_moment_μB": 0, "highest_filled_orbital": {"eV": -0.13, "percent_on_the_guest": 1}, "lowest_empty_orbital": {"eV": 3.01, "percent_on_the_guest": 51}}, "0": {"nearest_atoms_Å": {"O": [1.91, 1.91, 1.93, 1.94, 2.03, 2.07]}, "guest_off_its_site_Å": 0.12, "largest_move_of_a_host_atom_Å": 0.08, "the_cell's_moment_μB": 1, "moment_on_the_guest_μB": 0.91, "highest_filled_orbital": {"eV": 0.54, "percent_on_the_guest": 24}, "lowest_empty_orbital": {"eV": 2.97, "percent_on_the_guest": 51}}, "-1": {"nearest_atoms_Å": {"O": [2.01, 2.01, 2.01, 2.1, 2.11, 2.11]}, "guest_off_its_site_Å": 0.03, "largest_move_of_a_host_atom_Å": 0.08, "the_cell's_moment_μB": 2, "moment_on_the_guest_μB": 1.71, "highest_filled_orbital": {"eV": 0.83, "percent_on_the_guest": 28}, "lowest_empty_orbital": {"eV": 5.92, "percent_on_the_guest": 1}}}}, "DD-RSH-CAM": {"moments_and_shares": "Hirshfeld's and Voronoi's, in our DFT code", "nearest_atoms_of_the_replaced_atom_Å": {"O": [1.93, 1.93, 1.93, 2.07, 2.07, 2.07]}, "by_charge": {"+3": {"nearest_atoms_Å": {"O": [1.93, 1.94, 1.97]}, "guest_off_its_site_Å": 0.29, "largest_move_of_a_host_atom_Å": 0.23, "the_cell's_moment_μB": 6, "moment_on_the_guest_μB": 2.43, "highest_filled_orbital": {"eV": -0.15, "percent_on_the_guest": 0}, "lowest_empty_orbital": {"eV": 3.6, "percent_on_the_guest": 6}}, "+2": {"nearest_atoms_Å": {"O": [1.94, 1.95, 1.96, 1.97, 2.0]}, "guest_off_its_site_Å": 0.23, "largest_move_of_a_host_atom_Å": 0.21, "the_cell's_moment_μB": 5, "moment_on_the_guest_μB": 2.42, "highest_filled_orbital": {"eV": -0.12, "percent_on_the_guest": 0}, "lowest_empty_orbital": {"eV": 3.76, "percent_on_the_guest": 3}}, "0": {"nearest_atoms_Å": {"O": [1.93, 1.94, 1.94, 2.04, 2.04, 2.05]}, "guest_off_its_site_Å": 0.04, "largest_move_of_a_host_atom_Å": 0.01, "the_cell's_moment_μB": 3, "moment_on_the_guest_μB": 2.42, "highest_filled_orbital": {"eV": -0.09, "percent_on_the_guest": 0}, "lowest_empty_orbital": {"eV": 5.5, "percent_on_the_guest": 85}}, "-1": {"nearest_atoms_Å": {"O": [2.02, 2.02, 2.02, 2.11, 2.12, 2.12]}, "guest_off_its_site_Å": 0.01, "largest_move_of_a_host_atom_Å": 0.09, "the_cell's_moment_μB": 2, "moment_on_the_guest_μB": 1.81, "highest_filled_orbital": {"eV": 0.35, "percent_on_the_guest": 11}, "lowest_empty_orbital": {"eV": 7.25, "percent_on_the_guest": 0}}}}}, "structure": {"host": {"relaxed_in": "r²SCAN", "relaxed_by": "our DFT code", "cell": {"a": 4.986, "c": 13.444}, "sites": [["Ga", "12c", 0, 0, 0.1446], ["O", "18e", 0.3036, 0, 0.25]], "starting_structure": "a measured one from the Crystallography Open Database"}, "defect_in_r²SCAN": {"supercell_vectors_Å": [[-4.986, -8.635, 0.0], [-9.971, 0.0, 0.0], [-4.986, -2.878, -8.962]], "the_16_nearest_atoms_from_the_guest_by_charge_Å": {"+1": [["O", -1.65, 0.11, -0.94], ["O", 0.92, 1.37, -0.93], ["O", 0.73, -1.49, -0.93], ["O", -0.73, 1.28, 1.22], ["O", 1.47, 0.0, 1.23], ["O", -0.73, -1.28, 1.23], ["Ga", 0.0, 0.0, 2.74], ["Ga", -2.5, 1.44, 0.41], ["Ga", 2.5, 1.44, 0.41], ["Ga", 0.0, -2.89, 0.41], ["Ga", -2.47, -1.44, -1.8], ["Ga", 2.48, -1.42, -1.8], ["Ga", -0.01, 2.86, -1.81], ["O", -1.5, -2.88, -0.99], ["O", -1.74, 2.75, -1.0], ["O", 3.25, 0.14, -0.99]], "0": [["O", 0.96, 1.39, -0.91], ["O", 0.74, -1.52, -0.91], ["O", -0.73, 1.29, 1.27], ["O", -0.74, -1.28, 1.27], ["O", -1.78, 0.15, -0.95], ["O", 1.56, 0.0, 1.37], ["Ga", 0.03, -0.01, 2.74], ["Ga", -2.48, 1.42, 0.44], ["Ga", 2.48, 1.42, 0.49], ["Ga", 0.01, -2.87, 0.46], ["Ga", 0.0, 2.85, -1.75], ["Ga", 2.48, -1.43, -1.75], ["Ga", -2.49, -1.42, -1.75], ["O", -1.51, -2.88, -0.94], ["O", 3.25, 0.13, -0.93], ["O", -1.74, 2.76, -0.94]], "-1": [["O", 0.77, -1.63, -0.88], ["O", 1.03, 1.48, -0.88], ["O", -1.79, 0.15, -0.88], ["O", -0.77, 1.34, 1.42], ["O", -0.78, -1.34, 1.42], ["O", 1.55, 0.0, 1.43], ["Ga", 0.0, 0.0, 2.75], ["Ga", 2.46, 1.42, 0.55], ["Ga", 0.0, -2.84, 0.55], ["Ga", -2.46, 1.42, 0.55], ["Ga", 2.48, -1.44, -1.66], ["Ga", -2.49, -1.42, -1.66], ["Ga", 0.01, 2.87, -1.66], ["O", 3.25, 0.12, -0.85], ["O", -1.52, -2.88, -0.86], ["O", -1.73, 2.76, -0.85]]}}}, "notes": {"on all the methods": ["Charges from +3 to −3 were calculated, in a supercell of 80 atoms whose images lie 10.0 Å apart. There, at one mean-value k-point, away from Γ, VASP relaxed 85 defect structures with PBEsol, and then, with r²SCAN, the best at each charge that the defect held. A relaxation stops, often at its first step in the second functional, once it is predicted to gain under 4 meV more in the first or 8 meV in the second (16 after its first step), and that gain is counted. One that runs out of steps may have up to 50 meV left. The size correction (after Kumagai and Oba) uses a static permittivity of 12.3 to 18.1 by axis. Of the structures in PBEsol, 32 began from random distortions, at charges of +3, +1, 0 and −1, and twelve of these came to no usable end. Where PBEsol left other forms near the best there, the lowest few were relaxed in r²SCAN too. Last, three in PBEsol began from the best structure of a nearby charge. That stage found no clearly lower state that is counted.", "Only the nearest neighbours are listed, so longer bonds may be left out.", "Every value leaves out spin–orbit coupling, which in r²SCAN hardly changes the host's gap.", "The host was relaxed with its symmetry kept. On a coarser k-mesh that both codes took, VASP's gap with the supercell's PAW files differs from our DFT code's in HSE06 by −0.019 eV (−0.4%), and in DD-RSH-CAM by −0.041 eV (−0.7%). The conduction-band bottom is set by our DFT code's gap, so depths below it from VASP's cells would change by as much against VASP's own.", "DD-RSH-CAM's share of exact exchange comes from the electronic permittivity in r²SCAN, and wasn't made self-consistent. Fitted to the screening in the random-phase approximation on r²SCAN's bands, its inverse range is 1.53 Å⁻¹.", "The search can still miss a lower structure. In 91 settled defects of a random sample, twelve further random starting structures at each charge that they held lowered the least energy at some Fermi level by over 0.1 eV in 11, in r²SCAN's first supercell. The median of those falls was 0.4 eV (17% of the gap), and the largest 1.9 eV. Counting unstable charges too, 27 of 424 states fell by over 0.1 eV. This record's values include no such further random structures.", "To scale any error here, 0.1 eV is 2.2% of this crystal's gap in HSE06. The tests and other runs of ours that the methods' notes cite mostly used earlier builds of the programs."], "on r²SCAN": ["At a charge of +2, HSE06's search found another spin lower, by up to 0.73 eV. That may not have been run or counted in r²SCAN, so its energy there may be too high, and a level wrong or missing.", "Aligned by the mean electrostatic potential, HSE06's valence-band top lies 0.80 eV below r²SCAN's, and its conduction-band bottom 0.29 eV above r²SCAN's, whose gap is 3.54 eV with the supercell's settings. Unless it is said below, a deep level stays put while those edges move, so its depth changes by that edge's shift.", "With r²SCAN, VASP also relaxed the states that are stable or nearly so in a larger supercell, of 190 atoms whose images lie 13.3 Å apart, and corrected them likewise. That changed their energies by −0.01 eV at +3, −0.02 eV at +1, +0.01 eV at 0 and −0.02 eV at −1. The results include those changes, while the structures and the relaxation that follows a capture are the first cell's. Any other charge takes the change of the nearest one that was repeated. Counting from the valence-band top, the first cell alone gave (+1/0) at 1.94 eV; (0/−1) at 2.35 eV.", "At a charge of −1, with two unpaired electrons and 84% of the atoms' spin on one Ni, it has 6 O at 2.00 to 2.10 Å, where Ga had 6 O at 1.93 to 2.07 Å. At a charge of +1, it has 6 O at 1.91 Å, where Ga had 6 O at 1.93 to 2.07 Å.", "At a charge of +3 it or the atoms near it can rearrange, but the best such structure that was found isn't stable: it has 6 O at 1.83 to 1.93 Å, where Ga had 6 O at 1.93 to 2.07 Å, and lies 0.3 Å off the site, and 2 O atoms have moved 0.6 to 0.8 Å off their sites, and two O have formed a bond of 1.48 Å.", "At a charge of 0 the defect can capture an electron from the conduction-band bottom, which frees 2.32 eV. The atoms then move, by 1.6 amu^½ Å in mass-weighted distance, and give 1.04 eV to phonons, so the emission peaks at 1.28 eV. Of that relaxation, 0.36 eV is the correction for the cell's size, mostly for the ions' polarisation beyond it. The motion and its forces are only those within the cell. By the forces that set off that motion, the phonons' mean energy is 71 meV, and so the Huang–Rhys factor is 15. That makes the band 0.64 eV wide at half its height in the cold, and 0.68 eV at 300 K. The two states' parabolas cross 0.39 eV up, which is the classical barrier to capture without light. Any error in HSE06's gap passes into these energies. Stiff modes rule the phonons' mean energy, so the Huang–Rhys factor is a lower bound. This isn't the light of a transition within Ni's own d or f shells, which wasn't calculated. In our tests of an earlier version of this method in GaN, emission peaks were 0.15 to 0.9 eV too low, or 4 to 26% of its gap.", "Where Ni has a partly filled d or f shell, its levels are less sure, since r²SCAN misplaces such a shell. At a charge of +3 a state with two unpaired electrons lay lowest in PBEsol, but had some of its charge in a band. So the one that was kept, with no unpaired electrons, may be an excited state, and that charge more stable than it seems.", "With the Fermi level at the valence-band top, the formation energy is 9.98 eV at a charge of −2. By these runs that charge is never stable, and in a larger cell the defect may not keep it.", "No formation energy is given at a charge of +3 or −3, where the spin that lay lowest in PBEsol had some of its charge in a band, so that the one that was kept may be an excited state.", "O₂ is taken as no richer than at 1000 K and 1 bar, and all else is at 0 K. With the Fermi level less than 0.85 eV above the valence-band top, or less than 1.19 eV below the conduction-band bottom, its energy is below zero, so it would form until it had pushed the Fermi level back.", "HSE06 often makes so wide a gap too narrow, by a few tenths of an eV or, in the widest, by over 2 eV, so levels may lie further from one edge or both than is given, and one just inside the true gap may be missed. The edges' error also passes into the formation energies of charged states, and of those with a shallow or localised carrier.", "The chemical potentials rest on energies at 0 K in r²SCAN, by our DFT code, of the elements, the host and any competing phases, each relaxed within its symmetry and searched for lower magnetic states in small cells. Those phases were picked from lists of known and predicted crystals by earlier calculations and learned potentials' estimates, so one may have been missed. Unmeasured cells that seem to be only the host with a little of the guest weren't counted.", "The potentials depend on a compound of which our lists have no measured structure. If it isn't really so stable, the defect would usually cost less."], "on HSE06": ["Our DFT code then relaxed the perfect cell and 15 of the defect's structures in HSE06, on the same lattice. The perfect cell's atoms hardly moved. The valence-band top and the gap of 4.64 eV are HSE06's by our DFT code for the crystal's own cell, whose atoms were relaxed likewise, but on a k-mesh and with its symmetry kept. That hardly changed the gap.", "At a charge of +3, some of the holes are in a bond between the host's own O atoms. In HSE06 the lowest such bond that we found in the perfect crystal, calculated likewise, has its own level (+2/0) 0.39 eV above the valence-band top. The defect's state in HSE06 lies 0.62 eV higher than it would with such holes in such bonds far away, so they are taken as the host's, and that method counts no charge from +3 up. Whether a charge more positive than +2 is stable isn't known.", "At each structure's end our DFT code searched for a lower electronic state, with the net spin free. The atoms were held in that search, so it can miss a state that is lower only once they have moved. At a charge of +2 the state that counts is that search's, with one unpaired electron, and lies 0.73 eV below the state with three unpaired electrons from which the search began, which is part of its gain on relaxing.", "At a charge of +3 the defect was also relaxed from the structure and spin that it has in DD-RSH-CAM, which gave no clearly lower state that it holds tightly. At a charge of +2 the defect was also relaxed from the structure and spin that it has in DD-RSH-CAM, which gave no clearly lower state that it holds tightly. At a charge of +1 the defect was also relaxed from the structure and spin that it has in DD-RSH-CAM, which gave no clearly lower state that it holds tightly. At a charge of 0 the defect was also relaxed from the structure and spin that it has in DD-RSH-CAM, which gave no clearly lower state that it holds tightly.", "With r²SCAN, VASP also relaxed the states that are stable or nearly so in a larger supercell, of 190 atoms whose images lie 13.3 Å apart, and corrected them likewise. That changed their energies by −0.01 eV at +3, −0.02 eV at +1, +0.01 eV at 0 and −0.02 eV at −1. HSE06 wasn't run in that cell, and its energies at those charges are given the same changes. Any other charge takes the change of the nearest one that was repeated.", "As the Fermi level rises through the gap, the defect's charge seems to go from +3 to +2, then +1, then 0, then −1. (+3/+2) isn't settled, and came out 0.01 eV above the valence-band top and 4.63 eV below the conduction-band bottom. (+2/+1) lies 0.14 eV above the valence-band top and 4.50 eV below the conduction-band bottom. (+1/0) lies 1.38 eV above the valence-band top and 3.26 eV below the conduction-band bottom. (0/−1) lies 1.76 eV above the valence-band top and 2.87 eV below the conduction-band bottom.", "Counting from the valence-band top, the study from r²SCAN's energies, in the same gap, has (+1/0) at 1.97 eV; (0/−1) at 2.32 eV.", "At a charge of −1, with two unpaired electrons and 85% of the atoms' spin on one Ni, it has 6 O at 2.01 to 2.11 Å, where Ga had 6 O at 1.93 to 2.07 Å. At a charge of 0, with one unpaired electron and 77% of the atoms' spin on one Ni, it has 6 O at 1.91 to 2.07 Å, where Ga had 6 O at 1.93 to 2.07 Å. At a charge of +1, it has 6 O at 1.89 Å, where Ga had 6 O at 1.93 to 2.07 Å. At a charge of +3, it has 6 O at 1.80 to 1.91 Å, where Ga had 6 O at 1.93 to 2.07 Å, and lies 0.3 Å off the site, and 2 O atoms have moved 0.7 to 0.8 Å off their sites, and two O have formed a bond of 1.43 Å.", "The defect's own relaxation in HSE06 gained 0.09 eV at +3, 1.32 eV at +2, 0.02 eV at +1, 0.01 eV at 0, 0.01 eV at −1, 0.02 eV at −2 and 0.66 eV at −3.", "At a charge of 0 the defect can capture an electron from the conduction-band bottom, which frees 2.87 eV. The atoms then move, by 1.7 amu^½ Å in mass-weighted distance, and give 1.21 eV to phonons, so the emission peaks at 1.66 eV. Of that relaxation, 0.37 eV is the correction for the cell's size, mostly for the ions' polarisation beyond it. The motion and its forces are only those within the cell. By the forces that set off that motion, the phonons' mean energy is 74 meV, and so the Huang–Rhys factor is 16. That makes the band 0.71 eV wide at half its height in the cold, and 0.75 eV at 300 K. The two states' parabolas cross 0.57 eV up, which is the classical barrier to capture without light. Any error in HSE06's gap passes into these energies. Stiff modes rule the phonons' mean energy, so the Huang–Rhys factor is a lower bound. This isn't the light of a transition within Ni's own d or f shells, which wasn't calculated. This hybrid's light, as it's calculated here, wasn't checked against measurement.", "Where Ni has a partly filled d or f shell, its levels are less sure, since its starting structures and spins come from semilocal functionals, and a hybrid too can misplace such a shell. That near the valence-band top, and at so high a charge, (+3/+2) and (+2/+1) may not lie in the gap at all, given the error of the correction for the cell's size.", "In the study in r²SCAN, the last hole at a charge of +2 is bound hardly more deeply, if at all, than one that traps itself in the perfect crystal, which gains 0.56 eV with its self-interaction avoided. So it may belong or pass to the host, and that charge may not be stable. HSE06 often makes so wide a gap too narrow, by a few tenths of an eV or, in the widest, by over 2 eV, so levels may lie further from one edge or both than is given, and one just inside the true gap may be missed.", "The search can miss holes that are trapped on separate anions, and the hybrid was given a further start for them only where its notes say so, on one choice of atoms. So a state with several holes may lie lower than any here, by some tenths of an eV or more, which would move or add levels on the valence band's side."], "on DD-RSH-CAM": ["Our DFT code then relaxed the perfect cell and 16 of the defect's structures in DD-RSH-CAM, on the same lattice. The perfect cell's atoms moved by up to 0.01 Å, which gained 0.00 eV, and the defect's structures were given the same moves beforehand. The valence-band top and the gap of 5.89 eV are DD-RSH-CAM's by our DFT code for the crystal's own cell, whose atoms were relaxed likewise, but on a k-mesh and with its symmetry kept. That hardly changed the gap. DD-RSH-CAM's share of exact exchange falls from 100% at short range to 25% at long range, which is the inverse of the crystal's electronic permittivity, and is half way between at 0.3 Å.", "At each structure's end our DFT code searched for a lower electronic state, with the net spin free. The atoms were held in that search, so it can miss a state that is lower only once they have moved. At a charge of +3 the state that counts is that search's, with six unpaired electrons, and lies 0.39 eV below the state with four unpaired electrons from which the search began, which is part of its gain on relaxing. At a charge of +2 the state that counts is that search's, with five unpaired electrons, and lies 0.45 eV below the state with three unpaired electrons from which the search began, which is part of its gain on relaxing. At a charge of +1 the state that counts is that search's, with opposed moments and no net spin, and lies 0.51 eV below the state with no net spin from which the search began, which is part of its gain on relaxing. At a charge of 0 the state that counts is that search's, with three unpaired electrons, and lies 0.62 eV below the state with one unpaired electron from which the search began, which is part of its gain on relaxing.", "At a charge of +3 the defect was also relaxed from the structure and spin that it has in HSE06, which gave no clearly lower state that it holds tightly. At a charge of +2 the defect was also relaxed from the structure and spin that it has in HSE06, which gave no clearly lower state that it holds tightly. At a charge of +1 the defect was also relaxed from the structure and spin that it has in HSE06, which gave no clearly lower state that it holds tightly. At a charge of 0 the defect was also relaxed from the structure and spin that it has in HSE06, which gave no clearly lower state that it holds tightly.", "With r²SCAN, VASP also relaxed the states that are stable or nearly so in a larger supercell, of 190 atoms whose images lie 13.3 Å apart, and corrected them likewise. That changed their energies by −0.01 eV at +3, −0.02 eV at +1, +0.01 eV at 0 and −0.02 eV at −1. DD-RSH-CAM wasn't run in that cell, and its energies at those charges are given the same changes. Any other charge takes the change of the nearest one that was repeated.", "As the Fermi level rises through the gap, the defect's charge goes from +3 to +2, then 0, then −1. (+3/+2) lies 0.97 eV above the valence-band top and 4.92 eV below the conduction-band bottom. (+2/0) lies 1.33 eV above the valence-band top and 4.56 eV below the conduction-band bottom. It takes more than one electron at once (negative U), and there the charge +1 lies 0.37 eV higher. (0/−1) lies 2.26 eV above the valence-band top and 3.64 eV below the conduction-band bottom.", "Counting from the valence-band top, the study from r²SCAN's energies, in HSE06's gap of 4.6 eV, has (+1/0) at 1.97 eV; (0/−1) at 2.32 eV. That puts (+1/0) 2.66 eV and (0/−1) 2.32 eV below HSE06's conduction-band bottom.", "At a charge of −1, with two unpaired electrons and 90% of the atoms' spin on one Ni, it has 6 O at 2.02 to 2.12 Å, where Ga had 6 O at 1.93 to 2.07 Å. At a charge of 0, with three unpaired electrons and 81% of the atoms' spin on one Ni, it has 6 O at 1.93 to 2.05 Å, where Ga had 6 O at 1.93 to 2.07 Å. At a charge of +2, with five unpaired electrons and 48% of the atoms' spin on one Ni, it has 6 O at 1.90 to 2.00 Å, where Ga had 6 O at 1.93 to 2.07 Å.", "In DD-RSH-CAM some of the charge is in a band at a charge of −3, so that state is left out.", "The defect's own relaxation in DD-RSH-CAM gained 1.01 eV at +3, 1.56 eV at +2, 0.58 eV at +1, 0.63 eV at 0, 0.03 eV at −1 and 0.07 eV at −2.", "At a charge of 0 the defect can capture an electron from the conduction-band bottom, which frees 3.64 eV. The atoms then move, by 1.2 amu^½ Å in mass-weighted distance, and give 1.00 eV to phonons, so the emission peaks at 2.63 eV. Of that relaxation, 0.39 eV is the correction for the cell's size, mostly for the ions' polarisation beyond it. The motion and its forces are only those within the cell. By the forces that set off that motion, the phonons' mean energy is 78 meV, and so the Huang–Rhys factor is 13. That makes the band 0.66 eV wide at half its height in the cold, and 0.69 eV at 300 K. The two states' parabolas cross 1.7 eV up, which is the classical barrier to capture without light. Any error in DD-RSH-CAM's gap passes into these energies. Stiff modes rule the phonons' mean energy, so the Huang–Rhys factor is a lower bound. This isn't the light of a transition within Ni's own d or f shells, which wasn't calculated. This hybrid's light, as it's calculated here, wasn't checked against measurement.", "Where Ni has a partly filled d or f shell, its levels are less sure, since its starting structures and spins come from semilocal functionals, and a hybrid too can misplace such a shell.", "In the study in r²SCAN, the last hole at a charge of +3 and +2 is bound hardly more deeply, if at all, than one that traps itself in the perfect crystal, which gains 0.56 eV with its self-interaction avoided. So it may belong or pass to the host, and those charges may not be stable. In our tests on oxides of Zn, Cd or main-group metals, DD-RSH-CAM's gap was usually wider than the measured one, in nine of them by 0.7 eV on average. So this gap may be too wide, and levels may lie nearer one edge or both than is given.", "The search can miss holes that are trapped on separate anions, and the hybrid was given a further start for them only where its notes say so, on one choice of atoms. So a state with several holes may lie lower than any here, by some tenths of an eV or more, which would move or add levels on the valence band's side.", "No charge more positive than +3 was calculated, though it may reach one, so a level may be missing, and the formation energy too high."]}, "run_times": ["HSE06 single point, with a search for lower states, in our DFT code, 2 runs (80 atoms): 212 to 317 s each on 8 vCPUs (AMD EPYC).", "HSE06 relaxation, with a search for lower states, in our DFT code, 16 runs (80 atoms): 111 to 9,365 s each on 8 vCPUs (AMD EPYC, Intel Xeon).", "HSE06 band edges of the host in our DFT code (10 atoms): 11 s on 16 vCPUs (AMD EPYC).", "HSE06 relaxation of the host's own cell in our DFT code (10 atoms): 19 s on 8 vCPUs (AMD EPYC).", "DD-RSH-CAM single point, with a search for lower states, in our DFT code, 2 runs (80 atoms): 341 to 774 s each on 8 vCPUs (AMD EPYC).", "DD-RSH-CAM relaxation, with a search for lower states, in our DFT code, 17 runs (80 atoms): 235 to 13,158 s each on 8 vCPUs (AMD EPYC, Intel Xeon).", "DD-RSH-CAM band edges of the host in our DFT code (10 atoms): 16 s on 16 vCPUs (AMD EPYC).", "DD-RSH-CAM relaxation of the host's own cell in our DFT code (10 atoms): 51 s on 8 vCPUs (AMD EPYC).", "DD-RSH-CAM band edges of the host in our DFT code (10 atoms): 34 s on 8 vCPUs (AMD EPYC).", "HSE06 single point of a reference in our DFT code, 2 runs (1 to 4 atoms): 37 to 104 s each on 8 vCPUs (AMD EPYC).", "r²SCAN single point, with a search for lower states, in our DFT code, 4 runs (80 atoms): 33 to 120 s each on 8 vCPUs (AMD EPYC, Intel Xeon).", "r²SCAN single point of a reference in our DFT code, 2 runs (1 to 4 atoms): 4 to 5 s each on 8 vCPUs (AMD EPYC).", "G₀W₀ of the host in our DFT code (10 atoms): 5 s on 16 vCPUs (AMD EPYC).", "G₀W₀ of a doped supercell in our DFT code (80 atoms): 72 s on 16 vCPUs (AMD EPYC)."]}